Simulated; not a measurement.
{"series": "Wet etching of Ga(OH)₂(H₂O)–AsH₂, with 1 further water molecule", "what_changes": "the etchant", "about": "These values are gathered from the members' own records, and the series may have further members that aren't given here. A pair of members is compared in the methods that have both. The methods disagree on it if two put it in opposite orders, each by more than any stated margin, and it's otherwise too close to tell if one is within that margin. Signs are counted likewise. A percentage is null where the mean size is within the margin. Agreement between methods doesn't show that they're right.", "quantities": [{"quantity": "the free-energy barrier at 25 °C, in kJ/mol, as the largest rise from the separate reactants, their complex or an intermediate", "methods_and_checks": ["Each cluster is a free molecule, whose name gives the bond that breaks after a dash, or as atoms 1 and 2 of its SMILES, and one step's rate isn't a film's etch rate. The functionals' values are def2-TZVPD single points by PySCF 2.15.1, in SMD water unless another continuum is named, on B3LYP-D4's structures, which a learned potential proposed, and with B3LYP-D4's vibrations. Any CCSD(T) is Psi4 1.11's DLPNO, with MP2's correction to the basis limit and ωB97M-V's solvation. The separate reactants are the cluster alone, and the etchant with its waters, each at 1 mol/L but for water, which is pure. Every method's barrier is along the path whose top is the lowest found by ωB97M-V, though it may start from a minimum beside that path, and every method's highest free energy is on that same path, which needn't be the lowest by the other methods. These calculations missed their check against measurements. ωB97M-V's barriers are 13 kJ/mol (17%) off on average for molecules in water, and order 49 of 53 clearly different pairs rightly, but its differences are about as far off as the measured ones are large. Against films' etch rates it's 27 kJ/mol (30%) off for Si, Ge and their compounds, and 44 (54%) too low for metals' oxides. It orders only 24 of 35 clear pairs of films rightly, and wrongly makes nitride faster than silica in dilute HF, and Ge slower than Si in H₂O₂.", "A metal starts with at most four neighbours here, fewer than it has in many solids, and so may react far more easily than its film. Its levels include its uptake of water, which is taken to be fast, so they aren't like for like with a nonmetal's. It can take up only the case's own few waters, which it shares with any second metal, so it may still have too few.", {"for": ["OH⁻", "H₃O⁺ (hydrolysis)"], "about": "The continuum alone hydrates a small ion too weakly, so with few waters the separate reactants lie too high, by tens of kJ/mol where there are none, and the levels above them are too low. The barrier can still be much higher, with so little water to carry a proton or hydrate the group that leaves."}, {"for": ["OH⁻", "H₃O⁺ (hydrolysis)"], "about": "Water's own path also runs in such a bath, so a barrier above water's doesn't mean that this etchant slows the step."}, {"for": ["H₂O₂, as an oxidant"], "about": "In our oxidations by peroxides, ωB97M-V is on average 14 kJ/mol (about 12% of the barrier) above CCSD(T) at 100 highest saddles whose O–O is over 1.7 Å, by up to 49, but on average level with it at 292 shorter ones. So a barrier with a long O–O is probably too high, and its choice between two mechanisms with unlike O–O lengths is unreliable."}, {"for": ["H₂O₂, as an oxidant"], "about": "The products' complex is the lowest oxidised form that was found, which may lie further steps beyond the last saddle."}], "members": [{"member": "water", "note": "Hydrolysis.", "ωB97M-V": 83.4, "PBE0-D3(BJ)": 66.7, "r²SCAN-D4": 64.0, "LC-ωPBE-D3(BJ)": 68.0, "ωB97M-V in C-PCM": 91.2}, {"member": "OH⁻", "note": "Hydrolysis.", "ωB97M-V": 89.3, "PBE0-D3(BJ)": 93.5, "r²SCAN-D4": 90.5, "LC-ωPBE-D3(BJ)": 94.8, "CCSD(T)": 93.6, "ωB97M-V in C-PCM": 85.4}, {"member": "H₃O⁺ (hydrolysis)", "note": "Hydrolysis. Its record lists a doubt.", "ωB97M-V": 73.1, "PBE0-D3(BJ)": 61.7, "r²SCAN-D4": 61.0, "LC-ωPBE-D3(BJ)": 54.4, "ωB97M-V in C-PCM": 86.7}, {"member": "HF", "note": "Binding first.", "ωB97M-V": 75.7, "PBE0-D3(BJ)": 65.2, "r²SCAN-D4": 62.9, "LC-ωPBE-D3(BJ)": 59.9, "CCSD(T)": 82.2, "ωB97M-V in C-PCM": 89.0}, {"member": "H₃PO₄", "note": "Binding first. Its record lists a doubt.", "ωB97M-V": 67.3, "PBE0-D3(BJ)": 56.4, "r²SCAN-D4": 52.8, "LC-ωPBE-D3(BJ)": 49.1, "ωB97M-V in C-PCM": 74.4}, {"member": "H₂O₂, as an oxidant", "note": "Oxidation in several steps. Its record lists a doubt.", "ωB97M-V": 115.9, "PBE0-D3(BJ)": 98.1, "LC-ωPBE-D3(BJ)": 132.9, "ωB97M-V in C-PCM": 114.2}]}, {"quantity": "the path's highest free energy above the separate reactants at 25 °C, in kJ/mol", "methods_and_checks": ["Each cluster is a free molecule, whose name gives the bond that breaks after a dash, or as atoms 1 and 2 of its SMILES, and one step's rate isn't a film's etch rate. The functionals' values are def2-TZVPD single points by PySCF 2.15.1, in SMD water unless another continuum is named, on B3LYP-D4's structures, which a learned potential proposed, and with B3LYP-D4's vibrations. Any CCSD(T) is Psi4 1.11's DLPNO, with MP2's correction to the basis limit and ωB97M-V's solvation. The separate reactants are the cluster alone, and the etchant with its waters, each at 1 mol/L but for water, which is pure. Every method's barrier is along the path whose top is the lowest found by ωB97M-V, though it may start from a minimum beside that path, and every method's highest free energy is on that same path, which needn't be the lowest by the other methods. These calculations missed their check against measurements. ωB97M-V's barriers are 13 kJ/mol (17%) off on average for molecules in water, and order 49 of 53 clearly different pairs rightly, but its differences are about as far off as the measured ones are large. Against films' etch rates it's 27 kJ/mol (30%) off for Si, Ge and their compounds, and 44 (54%) too low for metals' oxides. It orders only 24 of 35 clear pairs of films rightly, and wrongly makes nitride faster than silica in dilute HF, and Ge slower than Si in H₂O₂.", "A metal starts with at most four neighbours here, fewer than it has in many solids, and so may react far more easily than its film. Its levels include its uptake of water, which is taken to be fast, so they aren't like for like with a nonmetal's. It can take up only the case's own few waters, which it shares with any second metal, so it may still have too few.", {"for": ["OH⁻", "H₃O⁺ (hydrolysis)"], "about": "The continuum alone hydrates a small ion too weakly, so with few waters the separate reactants lie too high, by tens of kJ/mol where there are none, and the levels above them are too low. The barrier can still be much higher, with so little water to carry a proton or hydrate the group that leaves."}, {"for": ["OH⁻", "H₃O⁺ (hydrolysis)"], "about": "Water's own path also runs in such a bath, so a barrier above water's doesn't mean that this etchant slows the step."}, {"for": ["H₂O₂, as an oxidant"], "about": "In our oxidations by peroxides, ωB97M-V is on average 14 kJ/mol (about 12% of the barrier) above CCSD(T) at 100 highest saddles whose O–O is over 1.7 Å, by up to 49, but on average level with it at 292 shorter ones. So a barrier with a long O–O is probably too high, and its choice between two mechanisms with unlike O–O lengths is unreliable."}, {"for": ["H₂O₂, as an oxidant"], "about": "The products' complex is the lowest oxidised form that was found, which may lie further steps beyond the last saddle."}], "members": [{"member": "water", "ωB97M-V": 83.4, "PBE0-D3(BJ)": 65.1, "r²SCAN-D4": 60.1, "LC-ωPBE-D3(BJ)": 68.0, "ωB97M-V in C-PCM": 87.1}, {"member": "OH⁻", "ωB97M-V": 21.7, "PBE0-D3(BJ)": 23.8, "r²SCAN-D4": 17.8, "LC-ωPBE-D3(BJ)": 28.0, "CCSD(T)": 23.5, "ωB97M-V in C-PCM": -12.3}, {"member": "H₃O⁺ (hydrolysis)", "ωB97M-V": 48.4, "PBE0-D3(BJ)": 35.1, "r²SCAN-D4": 38.0, "LC-ωPBE-D3(BJ)": 35.8, "ωB97M-V in C-PCM": 51.3}, {"member": "HF", "ωB97M-V": 52.6, "PBE0-D3(BJ)": 38.0, "r²SCAN-D4": 32.5, "LC-ωPBE-D3(BJ)": 38.5, "CCSD(T)": 65.3, "ωB97M-V in C-PCM": 57.5}, {"member": "H₃PO₄", "ωB97M-V": 30.2, "PBE0-D3(BJ)": 9.8, "r²SCAN-D4": 7.4, "LC-ωPBE-D3(BJ)": 11.5, "ωB97M-V in C-PCM": 36.6}, {"member": "H₂O₂, as an oxidant", "ωB97M-V": 115.9, "PBE0-D3(BJ)": 97.3, "LC-ωPBE-D3(BJ)": 132.9, "ωB97M-V in C-PCM": 114.2}]}, {"quantity": "the free energy of the whole reaction with the neutral reagent, between separate molecules with no explicit water at 25 °C, in kJ/mol", "methods_and_checks": ["Each cluster is a free molecule, whose name gives the bond that breaks after a dash, or as atoms 1 and 2 of its SMILES, and one step's rate isn't a film's etch rate. The functionals' values are def2-TZVPD single points by PySCF 2.15.1, in SMD water unless another continuum is named, on B3LYP-D4's structures, which a learned potential proposed, and with B3LYP-D4's vibrations. Any CCSD(T) is Psi4 1.11's DLPNO, with MP2's correction to the basis limit and ωB97M-V's solvation. The separate reactants are the cluster alone, and the etchant with its waters, each at 1 mol/L but for water, which is pure.", "Against eight measured equilibria, ωB97M-V's net reactions are 28 kJ/mol (109%) too favourable for the four in which HF replaces a borate's OH, and 6 (47%) off on average for the rest.", {"for": ["HF"], "about": "Against the NBS tables (Wagman et al., J. Phys. Chem. Ref. Data 11, Suppl. 2, 1982), ωB97M-V in SMD hydrates a lone HF 14 kJ/mol (43%) too weakly, and a water 4 kJ/mol (16%) too strongly, which by itself makes the side with HF too high."}], "members": [{"member": "water", "ωB97M-V": -3.9, "PBE0-D3(BJ)": 5.7, "r²SCAN-D4": -3.4, "LC-ωPBE-D3(BJ)": -3.9, "CCSD(T)": -2.5, "ωB97M-V in C-PCM": -4.3}, {"member": "HF", "ωB97M-V": -44.9, "PBE0-D3(BJ)": -34.4, "r²SCAN-D4": -46.0, "LC-ωPBE-D3(BJ)": -45.8, "CCSD(T)": -40.4, "ωB97M-V in C-PCM": -43.2}, {"member": "H₃PO₄", "ωB97M-V": -39.3, "PBE0-D3(BJ)": -33.2, "r²SCAN-D4": -40.7, "LC-ωPBE-D3(BJ)": -42.1, "CCSD(T)": -36.9, "ωB97M-V in C-PCM": -44.6}, {"member": "H₂O₂, as an oxidant", "note": "The form of [OH][Ga]([OH])(<-[OH2])[O][AsH2] that is used has OH(As)(Ga) and OH(Ga) in place of the named form's O(As)(Ga) and OH₂(Ga), since none was found that is clearly lower by ωB97M-V.", "ωB97M-V": -310.3, "PBE0-D3(BJ)": -292.1, "r²SCAN-D4": -298.9, "LC-ωPBE-D3(BJ)": -309.0, "CCSD(T)": -316.4, "ωB97M-V in C-PCM": -293.4}], "agreement": {"margin": 4.0, "all methods": {"on_each_member's_sign": {"agree": 3, "disagree": 1}, "on_each_pair's_order": {"agree": 5, "disagree": 0, "too_close_to_tell": 1}}, "PBE0-D3(BJ) against ωB97M-V": {"on_each_member's_sign": {"agree": 3, "disagree": 0, "too_close_to_tell": 1}, "on_each_pair's_order": {"agree": 5, "disagree": 0, "too_close_to_tell": 1}, "mean_difference": 11.1, "mean_absolute_difference_as_percent_of_the_mean_size": 11.1, "mean_absolute_difference_in_changes_between_members_as_percent_of_their_mean_size": 4.0}, "r²SCAN-D4 against ωB97M-V": {"on_each_member's_sign": {"agree": 3, "disagree": 0, "too_close_to_tell": 1}, "on_each_pair's_order": {"agree": 6, "disagree": 0}, "mean_difference": 2.35, "mean_absolute_difference_as_percent_of_the_mean_size": 3.6, "mean_absolute_difference_in_changes_between_members_as_percent_of_their_mean_size": 4.3}, "LC-ωPBE-D3(BJ) against ωB97M-V": {"on_each_member's_sign": {"agree": 3, "disagree": 0, "too_close_to_tell": 1}, "on_each_pair's_order": {"agree": 5, "disagree": 0, "too_close_to_tell": 1}, "mean_difference": -0.6, "mean_absolute_difference_as_percent_of_the_mean_size": 1.3, "mean_absolute_difference_in_changes_between_members_as_percent_of_their_mean_size": 1.4}, "CCSD(T) against ωB97M-V": {"on_each_member's_sign": {"agree": 3, "disagree": 0, "too_close_to_tell": 1}, "on_each_pair's_order": {"agree": 5, "disagree": 0, "too_close_to_tell": 1}, "mean_difference": 0.55, "mean_absolute_difference_as_percent_of_the_mean_size": 3.6, "mean_absolute_difference_in_changes_between_members_as_percent_of_their_mean_size": 3.5}, "ωB97M-V in C-PCM against ωB97M-V": {"on_each_member's_sign": {"agree": 3, "disagree": 0, "too_close_to_tell": 1}, "on_each_pair's_order": {"agree": 5, "disagree": 0, "too_close_to_tell": 1}, "mean_difference": 3.23, "mean_absolute_difference_as_percent_of_the_mean_size": 6.1, "mean_absolute_difference_in_changes_between_members_as_percent_of_their_mean_size": 7.4}}}]}